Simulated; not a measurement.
{"material": "amorphous SiO₂/largely crystalline HfO₂ with an oxide layer of 75% Sn and 25% Tc", "family": "dipole layers between amorphous silica and largely crystalline hafnia", "design": {"dopant": "Tc", "codopant": "Sn", "share": 75}, "added_cations_1e14_per_cm2": {"Sn": 5.44, "Tc": 1.81}, "method": "Learned potentials made this structure. NEP89 quenched the two films, and PET-MAD relaxed them, and then, with every mass set to 25 u, melted the middle of the stack at 5000 K, held it at 3200 K for 4.5 ps, cooled it to 1400 K in 9 ps and then to 100 K, and relaxed it. r²SCAN at 500 eV (PAW, Γ point, dipole correction) then relaxed it for up to 12 steps, towards 0.12 eV/Å. Atoms tagged 0 stayed where the potentials put them, and those tagged 2 moved as one body. The undoped stacks' and crystalline oxides' values were calculated beforehand in the DFT code, with the same PAW files. A threshold shift is the vacuum step of a blank, which is the same stack with a layer of HfO₂, less this stack's. In trials with Tc alone, no chain of bonds joined the silica to the hafnia in 8 of 11 cells. The shift of such a cell is that of two separate faces with the oxide between them, and not of a bonded gate stack.", "check_against_measurements": "This method missed its check: for six elements, differences between mean shifts were 0.32 V off, where 0.25 was allowed and predicting no change gives 0.44. That supports a large change's direction, and not its size. The other quantities are unchecked. No measured shift was compared for Sn. No measured shift was compared for Tc.", "limits": "There is no silicon channel, gate metal or fixed charge, and the layer was put at the interface by hand. The potentials have no explicit long-range electrostatics. PET-MAD's energies favour large dipoles more than r²SCAN's do, so it probably exaggerates differences between layers. The slab's free faces can set its gap. The melt's height is fixed by an assumed volume for each oxide, which the added thickness mostly repeats.", "note": "This is one small glass. Its step scatters from glass to glass by 0.6 to 1.2 V, depending on the layer, so only the mean of many is a prediction. A state's shares are as the DFT code divides it among the atoms, and another division would give other shares.", "zero_of_the_shifts": "The blank only adds HfO₂ to HfO₂, which should shift nothing, yet its vacuum step lies 0.26 ± 0.05 V from that of the stack with no layer, for an unknown cause. So the zero of these shifts is unsure by about that much, and those from the blank were mostly more negative than the measured ones.", "threshold_shift_of_all_cells_V": {"mean": 0.016, "standard_error": 0.079, "cells": 110, "mean_from_the_stack_with_no_layer": 0.303}, "r2SCAN": {"vacuum_step_hafnia_less_silica_eV": -0.974, "slab_gap_eV": 0.912, "highest_filled_state_shares": {"O": 0.95, "Si": 0.0, "Hf": 0.05, "Sn": 0.0, "Tc": 0.0}, "lowest_empty_state_shares": {"O": 0.49, "Si": 0.01, "Hf": 0.03, "Sn": 0.0, "Tc": 0.48}, "threshold_shift_V": -0.721, "largest_force_left_eV_per_angstrom": 0.825, "dopants": {"Sn": {"effective_coordination_number": 4.62, "oxygen_bond_angstrom": 2.013, "share_of_its_oxygens_on_Si": 0.23, "share_of_its_oxygens_on_Hf": 0.73}, "Tc": {"effective_coordination_number": 4.47, "oxygen_bond_angstrom": 1.786, "share_of_its_oxygens_on_Si": 0.1, "share_of_its_oxygens_on_Hf": 0.7}}, "Si_O_Si_bridges": 44, "oxygens_on_one_Si": 8, "O_O_bonds": 0}, "structure_from_the_learned_potentials": {"cell_angstrom": [10.5, 10.5, 30.0], "elements": "O O O O O Si Si O O O O O O O Si O O Si O O O Si Si Si Si O O Si O O O Si O Si O O O O O O O Si O O O Si O Si O O Si Si O O Si O Si O O Si Si O O O Si O Si O O Si O Si O O O O Hf Hf O Hf Hf O O O O O O O O Hf O O Hf Hf O Hf O Hf Hf O O O Hf O Hf Hf O Hf O Hf O O O O Hf O Hf Hf O Hf O Hf O Hf O O O O O O O O O O O O O O O Hf Hf Hf O O Sn Sn O O O O O O O O O O Tc Sn Sn O Tc O O O O Sn O O Sn O O", "tags": "000100001100000111100001011101001111100100100110101111101101001110011110211212212211111222212122211111211222112122121222111211122212112221212112111111111111111111111111111", "positions_angstrom": [[8.595, 2.858, 5.161], [7.49, 2.323, 7.472], [4.572, 2.184, 7.756], [3.367, 7.147, 13.379], [8.938, 7.068, 8.413], [7.246, 3.088, 6.063], [4.482, 1.883, 6.167], [7.182, 4.684, 6.345], [7.702, 3.25, 11.753], [4.658, 0.15, 9.478], [0.291, 10.341, 7.826], [3.583, 8.041, 5.71], [9.866, 8.601, 6.12], [5.073, 6.066, 6.274], [10.054, 2.414, 5.764], [2.607, 3.463, 12.324], [1.598, 6.184, 11.916], [4.929, 1.735, 9.304], [4.073, 2.659, 10.312], [5.875, 2.416, 5.483], [7.478, 7.368, 6.311], [3.532, 6.531, 6.314], [8.811, 2.454, 8.394], [4.941, 0.353, 13.138], [6.568, 6.095, 6.848], [8.77, 3.734, 9.321], [2.275, 9.991, 10.355], [3.643, 3.952, 11.21], [2.935, 6.519, 7.834], [3.269, 4.974, 9.99], [10.207, 0.818, 5.426], [3.209, 9.513, 6.297], [0.823, 7.016, 14.321], [8.972, 8.399, 11.095], [1.482, 8.796, 12.526], [4.204, 2.168, 18.627], [9.043, 1.159, 9.304], [2.65, 5.409, 5.5], [6.499, 6.269, 8.469], [6.459, 1.894, 9.891], [4.184, 0.282, 5.922], [2.167, 3.931, 6.041], [0.909, 5.716, 9.423], [8.343, 9.506, 7.939], [10.048, 2.59, 7.374], [7.694, 6.722, 9.449], [5.556, 1.652, 12.334], [9.527, 10.202, 8.836], [7.724, 5.596, 10.593], [0.786, 3.398, 5.338], [1.779, 7.307, 13.088], [2.279, 10.111, 12.003], [9.818, 9.446, 10.214], [4.168, 8.067, 10.177], [0.373, 5.86, 10.944], [2.064, 4.099, 7.675], [3.554, 9.459, 9.487], [3.898, 9.92, 12.302], [1.741, 9.798, 5.702], [8.555, 4.242, 10.83], [8.673, 8.107, 7.144], [3.147, 9.31, 7.9], [9.86, 7.086, 11.127], [1.76, 0.921, 12.745], [7.754, 10.077, 13.102], [3.262, 2.797, 5.636], [2.335, 5.307, 8.746], [7.536, 8.079, 10.343], [7.921, 0.71, 11.964], [6.904, 1.878, 11.462], [8.631, 8.831, 12.601], [0.245, 10.005, 6.236], [3.949, 2.753, 24.772], [6.504, 1.072, 19.644], [8.315, 10.419, 14.601], [1.507, 2.752, 24.832], [5.38, 7.735, 17.053], [2.656, 4.502, 24.407], [9.156, 8.002, 22.818], [6.448, 6.076, 19.534], [0.068, 6.251, 23.308], [9.197, 9.757, 24.768], [2.634, 6.094, 20.925], [9.084, 5.519, 16.105], [7.468, 4.171, 19.946], [4.66, 9.745, 21.054], [3.71, 3.801, 15.035], [9.196, 2.756, 24.771], [6.755, 2.754, 24.825], [2.655, 1.002, 24.406], [6.436, 1.004, 23.007], [5.101, 2.813, 21.115], [7.902, 4.504, 24.399], [3.665, 4.389, 20.62], [1.507, 9.75, 24.831], [0.07, 2.754, 23.302], [9.159, 1.01, 22.814], [9.24, 4.663, 20.646], [8.01, 0.077, 19.012], [2.2, 8.189, 19.708], [5.991, 6.801, 13.24], [7.097, 3.006, 17.412], [2.656, 8.001, 24.408], [7.897, 9.194, 20.518], [7.984, 3.915, 15.948], [5.318, 6.254, 23.298], [6.432, 4.504, 23.008], [7.903, 8.003, 24.4], [9.699, 7.936, 19.0], [0.31, 6.368, 16.08], [3.908, 1.004, 22.82], [8.08, 6.581, 20.739], [6.756, 6.254, 24.824], [3.949, 9.756, 24.778], [1.334, 6.219, 19.329], [3.907, 8.008, 22.821], [3.899, 7.856, 20.732], [7.905, 1.004, 24.398], [1.184, 1.003, 23.016], [0.071, 9.752, 23.301], [4.184, 0.988, 14.384], [2.673, 3.562, 17.003], [7.108, 9.2, 17.734], [5.318, 2.754, 23.299], [5.039, 7.564, 19.106], [6.632, 4.225, 14.596], [6.663, 8.509, 15.482], [1.182, 4.504, 23.021], [1.509, 6.251, 24.839], [3.952, 6.254, 24.775], [10.306, 2.964, 21.107], [6.757, 9.755, 24.826], [0.851, 10.158, 16.875], [10.226, 5.066, 19.016], [9.154, 4.51, 22.816], [3.905, 4.508, 22.818], [9.197, 6.253, 24.779], [5.153, 6.211, 21.228], [1.184, 7.998, 23.019], [4.042, 1.116, 20.453], [5.318, 9.755, 23.302], [0.055, 1.465, 16.766], [2.267, 0.331, 19.573], [6.434, 8.005, 23.009], [5.02, 5.295, 14.321], [2.133, 9.261, 18.01], [8.632, 0.358, 17.002], [4.597, 6.336, 15.952], [1.163, 2.566, 18.044], [9.798, 1.023, 19.05], [4.67, 4.97, 12.022], [6.176, 9.815, 13.313], [6.847, 6.428, 17.689], [1.763, 2.131, 15.682], [10.445, 9.308, 21.149], [2.535, 4.69, 18.804], [9.301, 8.065, 20.641], [6.065, 2.93, 19.046], [4.672, 7.127, 11.859], [9.361, 8.229, 16.136], [8.093, 9.32, 16.104], [10.487, 6.46, 21.138], [2.555, 2.62, 20.843], [9.382, 2.577, 15.633], [1.301, 7.322, 17.562], [2.724, 2.287, 13.937], [1.457, 4.837, 16.304], [3.878, 9.064, 17.205], [0.939, 1.845, 19.903], [10.028, 4.555, 11.422], [5.052, 4.669, 19.119]]}, "structure_after_r2SCAN": {"cell_angstrom": [10.5, 10.5, 30.0], "elements": "O O O O O Si Si O O O O O O O Si O O Si O O O Si Si Si Si O O Si O O O Si O Si O O O O O O O Si O O O Si O Si O O Si Si O O Si O Si O O Si Si O O O Si O Si O O Si O Si O O O O Hf Hf O Hf Hf O O O O O O O O Hf O O Hf Hf O Hf O Hf Hf O O O Hf O Hf Hf O Hf O Hf O O O O Hf O Hf Hf O Hf O Hf O Hf O O O O O O O O O O O O O O O Hf Hf Hf O O Sn Sn O O O O O O O O O O Tc Sn Sn O Tc O O O O Sn O O Sn O O", "tags": "000100001100000111100001011101001111100100100110101111101101001110011110211212212211111222212122211111211222112122121222111211122212112221212112111111111111111111111111111", "positions_angstrom": [[8.595, 2.858, 5.161], [7.49, 2.323, 7.472], [4.572, 2.184, 7.756], [3.631, 7.045, 13.251], [8.938, 7.068, 8.413], [7.246, 3.088, 6.063], [4.482, 1.883, 6.167], [7.182, 4.684, 6.345], [7.833, 3.27, 11.761], [4.831, 0.122, 9.39], [0.291, 10.341, 7.826], [3.583, 8.041, 5.71], [9.866, 8.601, 6.12], [5.073, 6.066, 6.274], [10.054, 2.414, 5.764], [2.964, 3.696, 12.401], [1.675, 6.289, 11.914], [4.997, 1.725, 9.271], [4.118, 2.602, 10.306], [5.875, 2.416, 5.483], [7.478, 7.368, 6.311], [3.532, 6.531, 6.314], [8.811, 2.454, 8.394], [5.199, 0.452, 13.224], [6.568, 6.095, 6.848], [8.839, 3.736, 9.32], [2.524, 10.082, 10.435], [3.882, 3.998, 11.114], [2.935, 6.519, 7.834], [3.287, 4.945, 9.948], [10.207, 0.818, 5.426], [3.209, 9.513, 6.297], [1.14, 7.148, 14.369], [8.999, 8.387, 11.079], [1.819, 8.899, 12.607], [4.682, 2.932, 18.398], [9.044, 1.156, 9.298], [2.65, 5.409, 5.5], [6.499, 6.269, 8.469], [6.521, 1.984, 9.852], [4.184, 0.282, 5.922], [2.167, 3.931, 6.041], [0.938, 5.761, 9.438], [8.343, 9.506, 7.939], [10.048, 2.59, 7.374], [7.71, 6.71, 9.436], [5.725, 1.727, 12.334], [9.527, 10.202, 8.836], [7.799, 5.593, 10.576], [0.786, 3.398, 5.338], [2.039, 7.364, 13.083], [2.614, 10.21, 12.079], [9.842, 9.43, 10.196], [4.293, 8.07, 10.122], [0.451, 5.908, 10.972], [2.064, 4.099, 7.675], [3.681, 9.469, 9.458], [4.222, 9.965, 12.393], [1.741, 9.798, 5.702], [8.667, 4.266, 10.824], [8.673, 8.107, 7.144], [3.147, 9.31, 7.9], [9.893, 7.091, 11.135], [2.191, 1.069, 12.815], [8.004, 10.206, 13.03], [3.262, 2.797, 5.636], [2.335, 5.307, 8.746], [7.542, 8.053, 10.365], [8.04, 0.722, 11.792], [7.021, 1.932, 11.394], [8.726, 8.858, 12.584], [0.245, 10.005, 6.236], [4.532, 3.405, 24.618], [6.706, 1.602, 19.548], [8.834, 10.674, 14.369], [2.09, 3.405, 24.679], [5.912, 8.253, 16.957], [3.24, 5.154, 24.253], [9.74, 8.654, 22.664], [7.014, 6.726, 19.457], [0.651, 6.903, 23.154], [9.78, 10.409, 24.615], [3.213, 6.729, 20.822], [9.527, 5.702, 16.142], [8.034, 4.824, 19.812], [5.205, 10.355, 20.935], [4.217, 4.076, 15.037], [9.78, 3.408, 24.617], [7.338, 3.406, 24.672], [3.238, 1.654, 24.252], [7.019, 1.656, 22.854], [5.658, 3.47, 20.932], [8.486, 5.156, 24.246], [4.172, 4.982, 20.486], [2.09, 10.402, 24.677], [0.653, 3.406, 23.148], [9.742, 1.662, 22.661], [9.826, 5.321, 20.477], [8.351, 0.867, 18.695], [2.762, 8.818, 19.573], [6.254, 6.895, 13.11], [7.954, 3.004, 17.585], [3.239, 8.653, 24.254], [8.52, 9.906, 20.154], [8.517, 4.099, 15.945], [5.901, 6.906, 23.144], [7.015, 5.156, 22.855], [8.486, 8.655, 24.246], [10.433, 8.483, 18.924], [0.747, 6.63, 16.196], [4.492, 1.656, 22.667], [8.662, 7.263, 20.598], [7.339, 6.907, 24.67], [4.532, 10.408, 24.624], [1.903, 6.862, 19.246], [4.49, 8.66, 22.668], [4.45, 8.478, 20.611], [8.489, 1.656, 24.244], [1.768, 1.655, 22.863], [0.654, 10.404, 23.148], [4.515, 1.148, 14.482], [3.247, 3.97, 17.041], [7.504, 9.887, 17.487], [5.902, 3.406, 23.146], [5.572, 8.18, 18.967], [7.035, 4.481, 14.766], [7.393, 8.685, 15.426], [1.766, 5.157, 22.867], [2.092, 6.904, 24.685], [4.535, 6.906, 24.621], [10.869, 3.617, 20.93], [7.34, 10.407, 24.672], [1.353, 10.601, 16.788], [10.756, 5.777, 18.797], [9.737, 5.162, 22.662], [4.488, 5.16, 22.664], [9.78, 6.905, 24.626], [5.739, 6.891, 21.098], [1.767, 8.65, 22.866], [4.606, 1.689, 20.334], [5.901, 10.407, 23.149], [0.621, 1.913, 16.727], [2.87, 0.933, 19.422], [7.017, 8.657, 22.856], [5.447, 5.588, 14.442], [2.72, 9.738, 17.81], [9.262, 0.731, 16.787], [5.134, 6.749, 15.994], [1.64, 3.099, 18.008], [10.25, 1.557, 18.959], [5.084, 4.993, 11.624], [6.489, 10.032, 13.518], [7.471, 7.104, 17.636], [2.29, 2.52, 15.712], [11.044, 9.955, 20.998], [3.038, 5.256, 18.757], [9.86, 8.754, 20.495], [6.579, 3.57, 18.98], [4.903, 7.023, 11.701], [9.974, 8.655, 16.131], [8.693, 9.718, 15.937], [11.053, 7.086, 20.999], [3.105, 3.201, 20.726], [9.927, 2.837, 15.454], [1.94, 7.805, 17.414], [3.161, 2.505, 13.95], [2.018, 5.241, 16.263], [4.451, 9.631, 16.97], [1.464, 2.365, 19.838], [10.128, 4.583, 11.437], [5.614, 5.323, 18.981]]}, "run_times": ["melt and quench of 2 cells with the learned potential PET-MAD, 64 runs (171 atoms): 4,347 to 7,940 s each on 4 vCPUs (AMD EPYC).", "r²SCAN relaxation, 126 runs (171 atoms): 133 to 1,594 s each on 16 vCPUs (AMD EPYC, Intel Xeon).", "HSE06 single point, 4 runs (171 atoms): 742 to 1,314 s each on 16 vCPUs (AMD EPYC)."]}